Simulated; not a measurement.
{"formula": "Ti3Ir", "space_group": "Pm-3n", "property": "a calculation that gave no result", "of": {"calculation": "magnetocrystalline anisotropy", "settings": {"functional": "r2SCAN", "self-consistent": false}}, "method": {"name": "magnetocrystalline anisotropy, for the crystal as relaxed in r²SCAN", "program": "dft"}, "caution": "The crystal's structure or ground state is in some doubt; see the notes after the results.", "structure": {"cell": {"a": 5.004}, "sites": [["Ti", "6c", 0.25, 0, 0.5], ["Ir", "2a", 0, 0, 0]], "relaxed_in": "r²SCAN", "starting_structure": "a measured one from the Crystallography Open Database"}, "ground_state": {"method": "r²SCAN", "program": "dft", "energy_above_hull_meV_per_atom": 0, "magnetic_order": "ferrimagnetic", "kind_of_order_is_decided_in_this_method": false}, "notes_on_the_results": {"notes": ["The anisotropy is not settled, since the spins' response to spin–orbit coupling could not be solved.", "The remaining notes are on the crystal's structure and ground state.", "The magnetic order is undecided, since the lowest states are too close to rank with confidence. DFT often gives a metal weak moments that the real one lacks, so this one's may not be real."]}, "run_times": {"this_calculation": ["r²SCAN single point with force-theorem magnetic anisotropy, stopped by an error (8 atoms, 500 k-points, spin-polarised): 15 s on 16 vCPUs (AMD EPYC)."]}}